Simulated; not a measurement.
{"formula": "CaAl2As2O7", "space_group": "R32", "property": "point defect", "of": {"defect": "O vacancy", "site": ["O", "18f", 0.0134, 0.3859, 0.9352]}, "method": {"name": "r²SCAN supercell at one k-point, searched from several starting structures in PBEsol, corrected for its size, and set against HSE06's band edges", "program": "VASP 6.6.1, with our DFT code for the band edges and the permittivity, and pydefect 0.10.1 for the correction", "known_error": "Seven anion vacancies' levels were 0.6 eV from measured ones on average; formation energies were 0.5 eV off for Schottky and Frenkel pairs, nearly all in halides, and a like calculation of neutral oxygen vacancies was 0.8 eV off."}, "notes": ["Only the nearest neighbours are listed, so longer bonds may be left out.", "The remaining notes are on the crystal's structure and ground state.", "The gap in r²SCAN is typically 20 to 30% too narrow, by our tests."], "caution": "Some of these results are doubtful; see the notes after them.", "structure": {"cell": {"a": 5.112, "c": 22.973}, "sites": [["Ca", "3a", 0, 0, 0], ["Al", "6c", 0, 0, 0.4262], ["As", "6c", 0, 0, 0.2293], ["O", "3b", 0, 0, 0.5], ["O", "18f", 0.0134, 0.3859, 0.9352]], "relaxed_in": "r²SCAN", "starting_structure": "a calculated one from the Open Quantum Materials Database"}, "values": {"stable_charges": null, "transition_levels": null, "formation_energy_with_fermi_level_at_valence_band_top_eV": null, "formation_energy_with_fermi_level_in_mid_gap_eV": null}, "ground_state": {"method": "r²SCAN", "program": "our DFT code", "energy_above_hull_meV_per_atom": 18, "magnetic_order": "none"}, "notes_on_the_results": {"notes": ["Charges from +2 to −4 were calculated, in a supercell of 48 atoms whose images lie 9.7 Å apart. There, at one mean-value k-point, away from Γ, VASP relaxed 21 defect structures with PBEsol, and then, with r²SCAN, the best at each charge that the defect held. A relaxation stops, often at its first step in the second functional, once it is predicted to gain under 4 meV more in the first or 8 meV in the second, and that gain is counted. One that runs out of steps may have up to 50 meV left. The size correction (after Kumagai and Oba) uses a static permittivity of 5.3 to 7.9 by axis. Of two sites it is on the one that is lowest at a charge of +2, by 0.77 eV in PBEsol. Its other charges were started only there, and on another site its levels may differ.", "The band edges are HSE06's, by our DFT code, 5.5 eV apart. Aligned by the mean electrostatic potential, HSE06's valence-band top lies 0.52 eV below r²SCAN's, and its conduction-band bottom 0.34 eV above r²SCAN's, whose gap is 4.68 eV with the supercell's settings. Unless it is said below, a deep level stays put while those edges move, so its depth changes by that edge's shift.", "The defect's levels aren't settled, since at a charge of −4 the whole cell rearranged. Started from the same rearrangement, the perfect supercell gains nothing that matters in PBEsol, so the rearrangement is the defect's own, and reaches too far for this cell.", "The study goes on without counting those runs of the defect, so none of the numbers below is settled. As the Fermi level rises through the gap, the defect's charge goes from +2 to +1, then 0, then −2, then −4. (+2/+1) lies 1.57 eV above the valence-band top and 3.97 eV below the conduction-band bottom. (+1/0) lies 1.98 eV above the valence-band top and 3.56 eV below the conduction-band bottom. (0/−2) lies 4.41 eV above the valence-band top and 1.12 eV below the conduction-band bottom. It takes more than one electron at once (negative U), and there the charge −1 lies 0.24 eV higher. (−2/−4) lies 5.35 eV above the valence-band top and 0.19 eV below the conduction-band bottom. It takes more than one electron at once (negative U), and there the charge −3 lies 0.15 eV higher.", "At a charge of +2, its nearest Al (at first 1.78 Å away) moves about 0.45 Å outwards, and its nearest As (at first 1.79 Å away) moves about 0.65 Å outwards. At a charge of +1, with one unpaired electron and 52% of the atoms' spin on one As, its nearest Al (at first 1.78 Å away) moves about 0.05 Å outwards, and its nearest As (at first 1.79 Å away) moves about 0.1 Å inwards. At a charge of 0, its nearest Al (at first 1.78 Å away) moves about 0.1 Å inwards, and its nearest As (at first 1.79 Å away) moves about 0.1 Å inwards. At a charge of −2, one O atom nearby moves 1.4 Å away from the site, and then has 1 Al at 1.74 Å, 1 As at 2.10 Å and 1 Ca at 2.20 Å. At a charge of −4, one As atom nearby moves 1.4 Å, and then has 1 Al at 2.32 Å, 1 As at 2.71 Å and 1 Ca at 2.98 Å.", "Formation energy, not settled: 2.84 eV with the Fermi level in mid-gap (−0.71 eV at the valence-band top and 0.22 eV at the conduction-band bottom), under the conditions of growth that favour the defect most, with a chemical potential, counted from the element at 0 K, of −2.15 eV for O, in equilibrium with elemental As, solid Al₂O₃ from the Materials Project and solid Al₄As₂O₉ (structure by analogy). Where the energy is below zero, the defect would form until it had moved the Fermi level. These energies put the crystal 18 meV per atom above its competing phases of other formulas, which is within the functional's error, so it is taken as level with them, which narrows the chemical potentials' range or fixes them.", "At a charge of +1 the defect can capture an electron from the conduction-band bottom, which frees 3.56 eV. Its luminescence isn't settled, since its levels aren't, so these numbers are only for information. The atoms then move, by 2.7 amu^½ Å in mass-weighted distance, and give 1.01 eV to phonons, so the emission peaks at 2.55 eV. Of that relaxation, 0.39 eV is the correction for the cell's size, mostly for the ions' polarisation beyond it. The motion and its forces are only those within the cell. By the forces that set off that motion, the phonons' mean energy is 66 meV, and so the Huang–Rhys factor is 15. That makes the band 0.61 eV wide at half its height in the cold, and 0.66 eV at 300 K. The two states' parabolas cross 1.6 eV up, which is the classical barrier to capture without light. Any error in HSE06's gap passes into these energies.", "At a charge of −3 and −4 at least one starting structure didn't settle, or rearranged the whole cell, and is left out. That near the conduction-band bottom, and at so high a charge, (−2/−4) may not lie in the gap at all, given the error of the correction for the cell's size. At a charge of −4 the defect has more electrons than its kind usually holds. The extra electrons may be trapped on the host's atoms beside it, and no run shows whether they would be lower if trapped far away.", "These further numbers aren't settled. Another state at a charge of −4 isn't counted, since the whole cell rearranged. If it is counted, then by r²SCAN's own states, at +2, +1, 0, −1, −2, −3 and −4, (−2/−4) lies 0.41 eV below the conduction-band bottom."]}, "run_times": {"this_property": ["Our DFT code, r²SCAN single point (12 atoms, 49 k-points): 7 s on 4 vCPUs (AMD EPYC).", "Our DFT code, HSE06 single point with band energies (12 atoms, 32 k-points, bands at 2 k-points): 30 s on 16 vCPUs (AMD EPYC).", "Our DFT code, r²SCAN single point with band energies (12 atoms, 108 k-points, bands at 4 k-points): 9 s on 4 vCPUs (AMD EPYC).", "Our DFT code, r²SCAN DFPT Γ-point phonons, permittivity and Born charges with their ground state (12 atoms, 49 k-points, further k-points of its own for the field's response): 20 s on 16 vCPUs (AMD EPYC).", "pydefect, finite-size charge corrections, 25 runs: 2 to 4 s each on 4 vCPUs, summing to 58 s.", "Its runs, timed or not, include those on the perfect crystal, and any on an element, but not those behind its hull of competing phases."]}}